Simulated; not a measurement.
{"formula": "CaLa6Mg", "space_group": "C2/m", "property": "magnetic moments under pressure", "method": {"name": "r²SCAN, from cells of slightly less and more volume with the shape and atoms relaxed, at 0 K", "program": "dft", "known_error": "In our tests of r²SCAN on three strongly magnetic metals, the net moment's fall with pressure was within 12% of the measured one in two of them, but three times too small in YFe₂, and in 29 crystals whose d ln m/d ln V was 1 or more, another meta-GGA found no magnetic order in half, and typically differed by a factor of two in the rest."}, "caution": "The crystal's structure or ground state is in some doubt; see the notes after the results.", "structure": {"cell": {"a": 11.85, "b": 5.222, "c": 10.484, "beta": 116}, "sites": [["Ca", "2a", 0, 0, 0], ["La", "4i", 0.2471, 0, 0.8638], ["La", "4i", 0.2497, 0, 0.3835], ["La", "4i", 0.4935, 0, 0.2577], ["Mg", "2c", 0, 0, 0.5]], "relaxed_in": "r²SCAN", "starting_structure": "a calculated one from the Alexandria database"}, "values": {"log_moment_slope_with_log_volume": 5.73, "hydrostatic_bulk_modulus_GPa": 21.0}, "ground_state": {"method": "r²SCAN", "program": "dft", "energy_above_hull_meV_per_atom": 65, "magnetic_order": "antiferromagnetic"}, "notes_on_the_results": {"notes": ["With 2% less and more volume (steps of 0.02 in ln V), and the shape and atoms relaxed, in the same magnetic order, the pressure changes by +0.43 and −0.41 GPa, which is a bulk modulus of 21.0 GPa. Each 1% of volume changes a by 0.31%, b by 0.38% and c by 0.30%, and the angles too.", "The integral of the spin density's size, which is 0.41 μB per atom, changes by −11.98% when squeezed and by +10.96% when stretched, so d ln m/d ln V is 5.73.", "The remaining notes are on the crystal's structure and ground state.", "DFT often gives a metal weak moments that the real one lacks, so this one's may not be real.", "In its magnetic order, a distortion shifts atoms by up to 0.01 Å, which is averaged out in the structure that is given."]}, "run_times": {"this_property": ["r²SCAN relaxation in a fixed cell, 11 runs (16 atoms, 160 k-points, spin-polarised): from 3.2 min (1 step) to 13 min (4 steps) on 16 vCPUs, summing to 64 min."]}}